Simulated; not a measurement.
{"formula": "Ac2MgMnO6", "space_group": "Fm-3m", "property": "Bader charges", "method": {"name": "r²SCAN+U (U = 1.7 eV on Mn), with Bader's analysis of the density", "program": "our DFT code", "known_error": "In our tests on over 100 crystals, our DFT code's and VASP's mean charges of an element differed by 0.01 e in the median, and by about 0.3 e at most, in perchlorates, where our DFT code's match a calculation with all the electrons."}, "notes": ["A Bader charge is not an oxidation state: in a salt it's usually smaller, and in an alloy it also counts how the atoms share the space.", "Our own script averages the atoms' charges, and gives any maximum of the density on a bond between two like atoms of a non-metal or metalloid to those atoms.", "The values leave out spin–orbit coupling.", "The remaining notes are on the crystal's structure and ground state.", "In our tests on oxides, the gap in r²SCAN with a U missed measured ones by 0.5 eV on average, and was about as often too wide as too narrow.", "With spin–orbit coupling a gap in r²SCAN+U is usually too narrow, so it needn't be nearer the real one than the gap without.", "r²SCAN+U can choose the wrong magnetic order, or give one to a crystal that really has none."], "values": {"mean_charges_e": {"Mg": 1.75, "Mn": 2.0, "Ac": 2.28, "O": -1.39}, "mean_basin_volumes_Å3": {"Mg": 4.2, "Mn": 6.4, "Ac": 19.6, "O": 11.9}}, "structure": {"cell": {"a": 7.863}, "sites": [["Mg", "4a", 0, 0, 0], ["Mn", "4b", 0.5, 0.5, 0.5], ["Ac", "8c", 0.25, 0.25, 0.25], ["O", "24e", 0.2586, 0, 0]], "relaxed_in": "r²SCAN+U (U = 1.7 eV on Mn)", "starting_structure": "a calculated one from the Alexandria database"}, "ground_state": {"method": "r²SCAN+U", "program": "our DFT code", "energy_above_hull_meV_per_atom": 0, "magnetic_order": "antiferromagnetic"}, "run_times": {"this_property": ["Our DFT code, r²SCAN+U single point with Bader charges (20 atoms, 216 k-points, spin-polarised): 19 s on 16 vCPUs (AMD EPYC)."]}}